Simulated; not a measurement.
{"formula": "Mg2PdGa", "space_group": "P2_1/m", "property": "optical response and colour of a metal", "method": {"name": "r²SCAN", "program": "dft", "known_error": "In our tests on 21 metals, its reflectance near 633 nm missed the measured one by 4 percentage points in the median, but by 19 to 28 in copper, TiN and AuAl₂, and in an earlier test by 38 in VN."}, "notes": ["The spectrum is that of independent particles, without local fields or spin–orbit coupling. The free electrons' damping isn't calculated, but taken as 0.1 eV. The transitions between bands are smeared by 0.1 eV, and their lifetimes, which would smooth peaks and dips, are left out.", "A reflectance is a flat surface's at normal incidence, and the colour is that of its mirror reflection in daylight. They and ε are means over polarisations. The film is free-standing and has that mean ε, and the sunlight is AM1.5G. The sphere is far smaller than the wavelength, and a value for a range is a mean over photon energy.", "The lowest plasmon is taken as the first energy at which ε₁ rises through zero with an ε₂ under 2, or under 5 if that zero is sharp. The strongest peak of energy loss can lie far higher. Over 8 eV ε₁ often grazes zero, so the plasmon can be many eV wide, and another zero could have counted. Its energy hasn't been tested against measurement."], "caution": "The crystal's structure or ground state is in some doubt; see the notes after the results.", "values": {"unscreened_plasma_energy_of_free_electrons_eV": 5.79, "least_unscreened_plasma_energy_over_polarisations_eV": 4.9, "polarisation_of_plasmon_and_onset": "in the direction in which the crystal conducts best", "lowest_plasmon_eV": 13.37, "interband_onset_eV": null, "reflectance_percent": {"450 nm": 61, "550 nm": 68, "633 nm": 70, "650 nm": 72}, "permittivity_at_633_nm": {"ε1": -13, "ε2": 14}, "interband_ε2": {"0.5 eV": 86, "0.75 eV": 70, "1 eV": 50, "1.25 eV": 33, "1.5 eV": 23, "2 eV": 13, "3 eV": 10, "5 eV": 4.0}, "plasmonic_quality_−ε1/ε2_at_633_nm": 0.95, "colour_CIELAB": {"L*": 86, "a*": -1, "b*": 6, "C*": 6}, "sunlight_absorbed_by_an_opaque_piece_percent": 26, "daylight_through_a_10_nm_film_percent": 28, "width_of_hyperbolic_range_eV": 0.0, "absorption_of_a_small_sphere_in_water_um2_per_um3": {"400 to 700 nm": 18, "700 to 1350 nm": 3.0}, "mean_interband_ε2_from_800_to_2500_nm": 51}, "structure": {"cell": {"a": 5.451, "b": 4.378, "c": 6.22, "beta": 107.67}, "sites": [["Mg", "2e", 0.1395, 0.25, 0.4117], ["Mg", "2e", 0.2174, 0.25, 0.9208], ["Pd", "2e", 0.6158, 0.25, 0.3149], ["Ga", "2e", 0.6479, 0.25, 0.7527]], "relaxed_in": "r²SCAN", "starting_structure": "a calculated one from the Alexandria database"}, "ground_state": {"method": "r²SCAN", "program": "dft", "energy_above_hull_meV_per_atom": 35, "magnetic_order": "none"}, "notes_on_the_results": {"notes": ["The free electrons' plasma energy is 5.79 eV (6.9 along b, 5.3 nearly perpendicular to the ab plane and 4.9 at 8° from a). The plasmon is given for light polarised in the direction in which the crystal conducts best. With the transitions between bands, the lowest plasmon lies at 13.37 eV, where that polarisation's ε₁ rises through zero and ε₂, with the free electrons' part, is 0.68.", "For light polarised in the direction in which the crystal conducts best, the ε₂ of the transitions between bands is already over 1 at 0.3 eV, the lowest energy that is looked at, so no onset is given. A clear window, in which it stays under 1 just above the plasmon, is looked for only where the plasmon lies under 5 eV.", "At 633 nm, by axis, ε is −22 + 17i at 3° from c, −13 + 8.2i along b and −3.9 + 16i nearly perpendicular to the bc plane. Depending on the polarisation, the reflectance runs from 56 to 79%, a contrast of 23 points.", "The absorption of a small sphere of it in water has no strong, clear peak between 0.5 and 5 eV, but rises to 133 μm² per μm³ by 5 eV. The sphere's plasmon needs ε₁ near −3.5 and a small ε₂.", "The remaining notes are on the crystal's structure and ground state.", "The crystal lies 35 meV per atom above another structure of this formula, one from OQMD in space group P6_3/mmc."]}, "run_times": {"this_property": ["r²SCAN single point with independent-particle optics (8 atoms, 420 k-points, 210-point k-mesh for the optics, 105 bands, k·p interpolation between the k-points): 2.5 min on 4 vCPUs (Intel Xeon)."]}}